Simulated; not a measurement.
{"subject": "Diffusion of one Cu adatom on bare RuO₂(110)", "series": ["Adatoms on bare RuO₂(110), in which the adatom changes", "Cu adatoms on bare faces of compounds and semiconductors, in which the substrate changes"], "substrate": "The cell has Ru₃₆O₇₂ and one adatom, in 11.25 × 11.25 Å at 112°, and is 24.3 Å high. The slab was cut from the bulk crystal, with 3 trilayers. The lowest is held at the bulk's places. Its lattice constants are r²SCAN+rVV10's. This slab's lowest state is magnetic in r²SCAN+rVV10, and more weakly so in RPBE, which wasn't checked against a measurement. In rev-vdW-DF2 the slab's moments of over 0.3 μB are all parallel. The clean slab was relaxed in each semilocal method, also from one random shake, which found nothing lower by over 0.02 eV.", "method": {"rev-vdW-DF2": "Plane-wave PAW in the DFT code, with a cutoff of 510 eV (the middle of a smooth one), 3 × 3 k-points centred on Γ, Gaussian smearing of 0.15 eV extrapolated to zero, and a dipole correction. Spin is collinear, with a free moment. Each site and saddle is converged to 0.03 eV/Å on DFT's own forces, and each saddle's DFT curvature along its path is negative or nearly zero, unless a doubt says otherwise. Forces had an SCF tolerance of 1e-6 eV an atom, which is looser than the default. Each energy had the default, and the program's search for lower electronic states. In a magnetic slab that search keeps the order of the slab's moments.", "r²SCAN+rVV10": "Converged in the same way in the same cell, with a cutoff of 570 eV. rev-vdW-DF2's points didn't give its barriers, so it had a search of its own, from those paths.", "RPBE": "Converged in the same way in the same cell, with a cutoff of 510 eV. rev-vdW-DF2's points didn't give its barriers, so it had a search of its own, from those paths.", "search": "The learned potential PET-MAD-S v1.6.0 and then PET-OMAD-S v1.0.0, corrected to this case's 43 rev-vdW-DF2 points, proposed the structures. From 11 unlike places it found 3 sites and traced 6 paths between sites. Exchange with the surface's atoms isn't covered. Every energy here is DFT's, but which sites a saddle joins, and the stability of each point in other directions, rest on that corrected potential.", "left_out": "The energies have no zero-point or thermal part, and no spin–orbit coupling. The cell is neutral, and the surface has no defects but those named."}, "known_errors": ["Against 87 measured barriers on flat faces, mostly of metals, r²SCAN+rVV10's median error is 26% (0.08 eV), more often too high than too low, which misses our mark of 20%. Between cases that share an adatom or a substrate and differ by over 0.1 eV, it has the right order in 169 of 186 pairs, with a mean error of 47% of the mean difference. The measurements have errors too, and those of different laboratories sometimes differ severalfold. Only 9 of them aren't on metals (Ge(001), Si(001), TiO2(110), graphene), and there the median error is 31% (0.09 eV), or 26% in PBEsol.", "Against 26 measured adsorption energies of metal atoms, nearly all on metals, r²SCAN+rVV10's median error is 26% (0.53 eV; always guessing the measured median gives 15%), and it binds too strongly in 21. That misses our mark of 10%.", "A harder search from other starts, begun on another potential, was made for 19 random cases of this sort (4 slower ones, on the less symmetric faces above all, had not ended, and may do worse). It changed 1 of 18 barriers by over 0.03 eV (+0.12 eV), and 3 more had a value in only one of the searches. Rearranged structures are only met by chance, and it met one over 0.1 eV below the usual search's lowest in 4 of those cases. In one its lowest site was 0.1 eV (3%) lower.", "Thicker or wider slabs of this sort weren't tried with an adatom."], "meanings": "An adsorption energy is from the clean slab and the free atom, and is negative where the atom binds. A barrier for hopping is the highest saddle on the lowest route that was found from the adatom's lowest site to a copy of it, less that site's energy. A structure counts as rearranged, and not as a site, if an atom of the slab has left its place, or if the adatom lies over 2 Å below where it would touch the slab from above (by covalent radii).", "energies_eV": {"barrier for hopping, in the easiest direction": {"rev-vdW-DF2": 0.285, "r²SCAN+rVV10": 0.221, "RPBE": 0.217}, "barrier for hopping, in any other direction": {"rev-vdW-DF2": 0.774, "RPBE": 0.722}, "adsorption energy": {"rev-vdW-DF2": -2.326, "r²SCAN+rVV10": -2.64, "RPBE": -1.765}}, "not_found": ["r²SCAN+rVV10 has no barrier for hopping in any other direction, as it didn't converge on a saddle at the top of the path."], "agreement_between_methods": ["The barrier for hopping spans 0.068 eV among these 3 methods, or 28% of their mean size.", "The adsorption energy spans 0.875 eV among these 3 methods, or 39% of their mean size.", "They agree on the sign of each energy that more than one of them gives."], "rates_per_second": {"about": "At 25, 100, 250 and 400 °C, for crossing one copy of that saddle from the site that its barrier counts from, by transition-state theory with no tunnelling or recrossing. Every method takes rev-vdW-DF2's prefactors, which treat the adatom alone, on a held slab, as a quantum harmonic oscillator. The prefactors haven't been checked against measurements, and an error of 0.1 eV in a barrier changes a rate 49-fold at 25 °C and 5.6-fold at 400 °C.", "hopping, in the easiest direction": {"prefactor": "2.8e12, 2.7e12, 2.7e12, 2.7e12 (from vibrations of 1.9, 3.4 and 6.4 THz at the site, and 2.7 and 5.6 THz across the saddle)", "rev-vdW-DF2": "4.2e7, 3.9e8, 4.9e9, 2.0e10", "r²SCAN+rVV10": "5.1e8, 2.8e9, 2.0e10, 6.0e10", "RPBE": "5.9e8, 3.2e9, 2.2e10, 6.5e10", "fastest_over_slowest": "14, 8.3, 4.5, 3.2"}, "hopping, in any other direction": {"prefactor": "5.5e12, 5.4e12, 5.4e12, 5.4e12 (from vibrations of 1.9, 3.4 and 6.4 THz at the site, and 1.5 and 5.2 THz across the saddle)", "rev-vdW-DF2": "4.5e-1, 1.9e2, 1.9e5, 8.6e6", "RPBE": "3.4e0, 9.6e2, 6.0e5, 2.1e7", "fastest_over_slowest": "7.6, 5, 3.2, 2.5"}}, "routes_in_rev-vdW-DF2": {"barrier for hopping, in the easiest direction": "The route runs along the [001] rows. On the corrected potential the route has 1 move, of 3.1 Å, and advances by (-2.6, 1.7) Å.", "barrier for hopping, in any other direction": "The route runs across the [001] rows. On the corrected potential the route has 3 moves, of 2.1, 2.0 and 2.6 Å, and advances by (3.5, 5.2) Å."}, "sites_and_saddles_in_rev-vdW-DF2": {"lowest site": {"nearest_neighbours_A": "1 O at 1.86, 1 Ru at 2.60", "height_over_the_clean_slab's_outermost_atom_A": 0.99, "most_displaced_atom_of_the_slab": "O, by 0.26 Å", "adatom's_Bader_charge_e": 0.49, "adatom's_Hirshfeld_moment_muB_along_the_top_layer's": 0.0, "change_in_the_work_function_eV": -0.43, "atoms_around_the_adatom_A": "Cu 0.00 0.00 0.00; O -0.97 -1.38 -0.77; Ru 0.71 1.11 -2.24; O 1.33 -0.78 -2.20; O -1.26 0.98 -2.20; Ru 0.20 -2.36 -2.11; Ru -2.31 -0.65 -2.11; O 2.67 1.21 -2.11; O 0.09 2.96 -2.11; O 1.50 -3.23 -1.04; O -3.60 0.23 -1.04; O -1.06 -1.52 -3.43; Ru 3.29 -0.64 -2.32; Ru -1.86 2.85 -2.32"}, "saddle of the hop in the easiest direction": {"energy_over_the_lowest_site_eV": 0.285, "nearest_neighbours_A": "1 O at 1.98, 1 O at 2.06, 1 O at 2.27, 1 Ru at 2.52", "height_over_the_clean_slab's_outermost_atom_A": 0.84, "most_displaced_atom_of_the_slab": "O, by 0.22 Å", "adatom's_Bader_charge_e": 0.7, "adatom's_Hirshfeld_moment_muB_along_the_top_layer's": 0.01, "change_in_the_work_function_eV": -0.46, "adatom's_rough_share_of_the_motion_along_the_path": 0.92, "atoms_around_the_adatom_A": "Cu 0.00 0.00 0.00; O 0.34 -1.85 -0.63; O 0.16 0.58 -1.97; O -2.12 -0.14 -0.81; Ru -0.94 -1.13 -2.05; Ru 2.14 0.73 -2.15; Ru -0.45 2.48 -2.15; O 2.73 -1.14 -1.99; O 1.50 2.59 -1.99; Ru 1.59 -2.72 -1.92; O 0.37 -1.91 -3.31; O -2.41 2.35 -2.01; O -2.05 -2.67 -2.07; O -2.23 -0.16 -3.26; Ru -3.48 0.72 -1.95"}, "saddle of the hop in another direction": {"energy_over_the_lowest_site_eV": 0.774, "nearest_neighbours_A": "1 Ru at 2.38", "height_over_the_clean_slab's_outermost_atom_A": 1.19, "most_displaced_atom_of_the_slab": "Ru, by 0.13 Å", "adatom's_Bader_charge_e": 0.17, "adatom's_Hirshfeld_moment_muB_along_the_top_layer's": -0.04, "change_in_the_work_function_eV": -0.31, "adatom's_rough_share_of_the_motion_along_the_path": 0.96, "atoms_around_the_adatom_A": "Cu 0.00 0.00 0.00; Ru 0.00 0.00 -2.38; O -0.62 1.87 -2.34; O 1.97 0.12 -2.34; O -1.97 -0.12 -2.34; O 0.62 -1.87 -2.34; O 1.74 2.57 -1.18; O -1.74 -2.57 -1.18; Ru -2.57 1.74 -2.53; Ru 2.57 -1.74 -2.53; Ru 0.48 3.48 -2.29; Ru 3.05 1.73 -2.29; Ru -0.48 -3.48 -2.29; Ru -3.05 -1.73 -2.29"}, "other site 1": {"energy_over_the_lowest_site_eV": 0.035, "nearest_neighbours_A": "1 O at 1.89, 1 O at 1.91, 1 Ru at 2.51", "height_over_the_clean_slab's_outermost_atom_A": 1.32, "most_displaced_atom_of_the_slab": "O, by 0.24 Å", "adatom's_Bader_charge_e": 0.7, "adatom's_Hirshfeld_moment_muB_along_the_top_layer's": 0.02, "change_in_the_work_function_eV": -0.6, "atoms_around_the_adatom_A": "Cu 0.00 0.00 0.00; O -1.19 0.80 -1.24; O 1.31 -0.89 -1.07; Ru 0.12 -0.08 -2.51; O 1.16 1.56 -2.53; O -1.03 -1.66 -2.53; Ru -2.52 1.70 -2.43; Ru 2.58 -1.75 -2.39; O -1.23 0.83 -3.71; O 1.36 -0.93 -3.78"}}, "in_the_other_searches": {"r²SCAN+rVV10": {"lowest site": {"nearest_neighbours_A": "2 O at 1.88, 1 Ru at 2.41", "size_of_the_adatom's_moment_muB": 0.28}, "saddle of the easiest hop": {"nearest_neighbours_A": "1 O at 1.95, 1 O at 2.00, 1 O at 2.33, 1 Ru at 2.48", "size_of_the_adatom's_moment_muB": 0.11}}, "RPBE": {"lowest site": {"nearest_neighbours_A": "1 O at 1.91, 1 O at 1.94, 1 Ru at 2.58", "size_of_the_adatom's_moment_muB": 0.04}, "saddle of the easiest hop": {"nearest_neighbours_A": "1 O at 1.82", "size_of_the_adatom's_moment_muB": 0.01}}}, "clean_surface": {"work_function_eV": {"rev-vdW-DF2": 5.67, "r²SCAN+rVV10": 5.67, "RPBE": 5.34}, "top_layer's_d_band_centre_from_the_Fermi_level_eV": {"rev-vdW-DF2": {"Ru": -1.2}}, "largest_Hirshfeld_moment_of_an_atom_muB": {"rev-vdW-DF2": 0.47, "r²SCAN+rVV10": 1.47, "RPBE": 0.63}}, "free_atom": {"moment_muB": {"rev-vdW-DF2": 1.0, "r²SCAN+rVV10": 1.0, "RPBE": 1.0}}, "run_times": ["r²SCAN+rVV10 relaxation of a clean slab (108 atoms): 1,003 s on 16 vCPUs (AMD EPYC).", "rev-vdW-DF2 relaxation of a clean slab, 2 runs (108 atoms): 111 to 1,212 s each on 16 vCPUs (AMD EPYC).", "search for sites and paths on the learned potential PET-MAD-S v1.6.0 (109 atoms): 502 s on 8 vCPUs (Intel Xeon).", "rev-vdW-DF2 single points that steer the search in the DFT code, 8 runs (109 atoms): 120 to 448 s each on 16 vCPUs (AMD EPYC, Intel Xeon).", "search for sites and paths on the learned potential PET-OMAD-S v1.0.0, corrected to the DFT points so far, 17 runs (109 atoms): 193 to 2,089 s each on 8 vCPUs (AMD EPYC, Intel Xeon).", "rev-vdW-DF2 points that settle a minimum, and its search for lower states, in the DFT code, 2 runs (109 atoms): 754 to 2,170 s each on 16 vCPUs (AMD EPYC, Intel Xeon).", "rev-vdW-DF2 points that settle a saddle, and its search for lower states, in the DFT code, 3 runs (109 atoms): 227 to 3,996 s each on 16 vCPUs (AMD EPYC).", "rev-vdW-DF2 single point of a clean slab, with the search for lower states, in the DFT code (108 atoms): 572 s on 16 vCPUs (AMD EPYC).", "rev-vdW-DF2 states of a free atom in the DFT code (1 atoms): 20 s on 8 vCPUs (AMD EPYC).", "rev-vdW-DF2 single points for the adatom's vibrations in the DFT code, 3 runs (109 atoms): 415 to 621 s each on 16 vCPUs (AMD EPYC, Intel Xeon).", "r²SCAN+rVV10 single point of a clean slab, with the search for lower states, in the DFT code (108 atoms): 760 s on 16 vCPUs (AMD EPYC).", "r²SCAN+rVV10 states of a free atom in the DFT code (1 atoms): 40 s on 8 vCPUs (AMD EPYC).", "r²SCAN+rVV10 points that settle a minimum, and its search for lower states, in the DFT code, 2 runs (109 atoms): 622 to 699 s each on 32 vCPUs (AMD EPYC).", "r²SCAN+rVV10 points that settle a saddle, and its search for lower states, in the DFT code, 2 runs (109 atoms): 730 to 2,490 s each on 32 vCPUs (AMD EPYC, Intel Xeon).", "r²SCAN+rVV10 single points that steer the search in the DFT code, 8 runs (109 atoms): 276 to 363 s each on 16 vCPUs (AMD EPYC, Intel Xeon, Intel Xeon 6975P-C).", "search for sites and paths on the learned potential PET-OMAD-S v1.0.0, corrected to the DFT points so far (109 atoms): 1,292 s on 16 vCPUs (AMD EPYC).", "r²SCAN+rVV10 points that settle a saddle, and its search for lower states, in the DFT code, 6 runs (109 atoms): 906 to 4,529 s each on 16 vCPUs (AMD EPYC, AMD EPYC 9755, Intel Xeon, Intel Xeon 6975P-C).", "RPBE relaxation of a clean slab, 2 runs (108 atoms): 69 to 677 s each on 16 vCPUs (AMD EPYC, Intel Xeon).", "RPBE single point of a clean slab, with the search for lower states, in the DFT code (108 atoms): 372 s on 16 vCPUs (AMD EPYC).", "RPBE states of a free atom in the DFT code (1 atoms): 12 s on 8 vCPUs (AMD EPYC).", "RPBE points that settle a minimum, and its search for lower states, in the DFT code, 5 runs (109 atoms): 703 to 2,206 s each on 16 vCPUs (AMD EPYC, AMD EPYC 9755, Intel Xeon).", "RPBE points that settle a saddle, and its search for lower states, in the DFT code, 8 runs (109 atoms): 782 to 6,394 s each on 16 vCPUs (AMD EPYC, Intel Xeon).", "RPBE single points that steer the search in the DFT code, 5 runs (109 atoms): 132 to 841 s each on 16 vCPUs (AMD EPYC, Intel Xeon)."]}